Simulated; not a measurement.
{"formula": "Mg12Ga6Al", "space_group": "R-3", "property": "orbital make-up of the electronic states", "method": {"name": "r²SCAN, with Löwdin's projections of the states", "program": "our DFT code", "known_error": "In our tests on 61 crystals, our DFT code and VASP agreed within 0.05 eV on a centre and 1 point on a share nine times in ten, but another choice of orbitals often changes a share by 10 to 60% of itself, and typically moves a centre by 0.1 eV, or by 0.3 for an early metal's d and 0.7 for a metal's p."}, "notes": ["Our DFT code projects the states on free atoms' orbitals, made orthogonal by Löwdin's method, and our own script averages over energy, so counts and shares are approximate.", "A shell's centre is the mean energy of the middle 80% of its filled states, over all its element's atoms, and its marks are the means around their 10% and 90% points. Its count includes its share of the bonds, so a formally empty shell has one too.", "Energies are from the Fermi level, and states are counted down to −17 eV. A shell may have gaps between its marks, so its centre is a mean and needn't be a level. Weight in a distant band can pull a mark far out, and the centre too.", "Densities of states are of both spins, and are converged to about 5%, except beside narrow peaks and in dips. Those at the Fermi level are averaged over about 0.1 eV, so beside a steep edge they take in its tail."], "caution": "Some of these results are doubtful; see the notes after them.", "values": {"filled_shells": {"Ga 4s": {"electrons_per_atom": 1.6, "centre_eV": -5.9, "lower_mark_eV": -8.8, "upper_mark_eV": -1.6}, "Ga 4p": {"electrons_per_atom": 2.9, "centre_eV": -2.92, "lower_mark_eV": -6.6, "upper_mark_eV": -0.6}, "Al 3p": {"electrons_per_atom": 3.5, "centre_eV": -2.52, "lower_mark_eV": -5.1, "upper_mark_eV": -0.6}}, "states_at_the_fermi_level_per_eV_per_atom": 0.36, "mean_states_per_eV_per_atom_in_ranges_from_the_fermi_level": {"−1.5 to 0 eV": 0.36, "−0.3 to 0 eV": 0.34, "0 to 0.3 eV": 0.35, "0 to 1.5 eV": 0.38}, "shares_at_the_fermi_level_percent": {"Ga 4p": 42, "Ga 4s": 9, "Al 3p": 7, "the rest": 41}, "states_at_the_fermi_level_per_eV_per_atom_of_its_element": {"Ga 4s": 0.11, "Ga 4p": 0.48, "Al 3p": 0.46}}, "structure": {"cell": {"a": 13.122, "c": 7.511}, "sites": [["Mg", "18f", 0.0072, 0.1384, 0.6659], ["Mg", "18f", 0.0669, 0.5664, 0.6691], ["Ga", "18f", 0.0264, 0.2753, 0.3364], ["Al", "3a", 0, 0, 0]], "relaxed_in": "r²SCAN", "starting_structure": "a calculated one from the Alexandria database"}, "ground_state": {"method": "r²SCAN", "program": "our DFT code", "energy_above_hull_meV_per_atom": 88, "magnetic_order": "none"}, "notes_on_the_results": {"notes": ["Within 1.5 eV of the Fermi level the density of states, per eV and atom and averaged over about 0.1 eV, is highest (0.44) at +1.25 eV. Within 1.5 eV of the Fermi level it is lowest (0.33) at −0.10 eV.", "The rest of the states lies in shells that aren't named, such as most elements' outer s, or in no orbital, as between the atoms. At the Fermi level it is so large that the named shells are a poor description. Most metals' empty p shells aren't projected on, so their neighbours' counts and shares take in part of that weight."]}, "run_times": {"this_property": ["Our DFT code, r²SCAN single point with density of states (19 atoms, 6×6×6 k-mesh, 11×11×11 k-mesh for the density of states): 44 s on 16 vCPUs (AMD EPYC)."]}}